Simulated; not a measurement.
{"formula": "Zr3NiO", "space_group": "Cmcm", "property": "electron–phonon coupling and superconductivity", "method": {"name": "Harmonic phonons and their coupling to the electrons by linear response in r²SCAN, without spin–orbit coupling, and then the isotropic Eliashberg equations, with an assumed μ* of 0.13, the conventional value (arXiv:cond-mat/9604124), which we take at the phonons' root mean square energy", "program": "dft", "known_error": "In our tests on 39 superconductors it gave 0.3 to 5.5 times the measured transition temperature, and typically 1.3 times, on 20 its λ was typically 1.5 times the value inferred from experiment, and a few metals that hardly superconduct, or don't, got transitions of up to 12 K."}, "notes": ["The mesh of phonons stands for a supercell 13 Å wide. The electrons' smearing of 0.4 eV, with which the phonons were calculated, can hide a weak charge-density wave. For the sums over the Fermi surface, the phonons and their coupling were interpolated onto a much denser mesh.", "Our own script gets the gap at 0 K, which is Δ and not 2Δ, from the isotropic transition by Mitrović's fit, the coherence length from that gap, and the penetration depth from λ and the plasma energy, as means over directions for a crystal without defects."], "structure": {"cell": {"a": 3.334, "b": 10.944, "c": 8.79}, "sites": [["Zr", "4c", 0, 0.0658, 0.25], ["Zr", "8f", 0, 0.3649, 0.0595], ["Ni", "4c", 0, 0.7558, 0.25], ["O", "4a", 0, 0, 0]], "relaxed_in": "r²SCAN", "starting_structure": "a calculated one from the Materials Project"}, "values": {"electron_phonon_coupling_lambda": 0.64, "lambda_by_the_element_that_moves": {"Zr": 0.4, "Ni": 0.2, "O": 0.04}, "three_lowest_branches_share_of_lambda_percent": 35, "most_strongly_coupled_share_of_the_zone_that_gives_half_of_lambda_percent": 39, "superconducting_temperature_K": 2.9, "superconducting_temperature_at_other_mu_star_K": {"0.10": 4.1, "0.16": 1.9}, "superconducting_temperature_anisotropic_K": 3.2, "superconducting_temperature_by_mcmillans_formula_K": 3.3, "superconducting_temperature_by_allen_and_dynes_formula_K": 3.4, "superconducting_gap_meV": 0.44, "gap_spread_percent": 60, "london_penetration_depth_nm": 77, "coherence_length_nm": 95, "sommerfeld_coefficient_with_phonon_enhancement_mJ_per_K2_per_mol_of_formula_units": 12, "states_of_both_spins_at_fermi_level_per_eV_per_atom": 0.62, "plasma_energy_eV": 3.3, "root_mean_square_fermi_speed_1e6_m_per_s": 0.33, "coupling_weighted_logarithmic_mean_phonon_energy_meV": 14, "coupling_weighted_root_mean_square_phonon_energy_meV": 20, "lambda_times_mean_square_phonon_energy_meV2": 250, "phonon_energy_below_which_half_of_lambda_lies_meV": 17, "highest_phonon_energy_meV": 52}, "ground_state": {"method": "r²SCAN", "program": "dft", "energy_above_hull_meV_per_atom": 0, "magnetic_order": "none"}, "notes_on_the_results": {"notes": ["The anisotropic transition temperature is from equations that let the gap vary over the Fermi surface, and follow the density of states away from the Fermi level. At a quarter of that temperature, the middle 90% of the states at the Fermi level have gaps of 0.32 to 0.60 meV, a spread of 60% of their mean.", "With an eighth of the points on the mesh for the Fermi surface, λ comes out 6% lower, and the transition 0.5 K lower. That is usually mostly the coarser mesh's own error, and no error bar. The full mesh's density of states is within 3% of the converged one. The phonons' own mesh wasn't refined. At q = (0, 0, 0.5), q = (0, 1, 0.5) and q = (0.5, 0.5, 0) in the reciprocal axes of the cell that is given, where a distortion would double the primitive cell, the phonons are merely interpolated, so an instability there could be missed."]}, "run_times": {"this_property": ["r²SCAN single point, 2 runs (10 atoms): 8 s (81 k-points) and 21 s (600 k-points) on 4 vCPUs (AMD EPYC).", "r²SCAN relaxation (10 atoms, 288 k-points, 2 steps): 9 s on 16 vCPUs (AMD EPYC).", "r²SCAN DFPT electron–phonon coupling with its ground state, Boltzmann resistivity and Eliashberg equations (10 atoms, 96 k-points, 12-point q-mesh, 2,592-point fine k- and q-mesh): 36 min on 60 vCPUs (AMD EPYC).", "Together these used 36 vCPU-hours."]}}